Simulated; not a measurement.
{"formula": "NiPdPtIn", "space_group": "F-43m", "property": "optical response and colour of a metal", "method": {"name": "r²SCAN", "program": "dft", "known_error": "In our tests on 21 metals, its reflectance near 633 nm missed the measured one by 4 percentage points in the median, but by 19 to 28 in copper, TiN and AuAl₂, and in an earlier test by 38 in VN."}, "notes": ["The spectrum is that of independent particles, without local fields or spin–orbit coupling. The free electrons' damping isn't calculated, but taken as 0.1 eV. The transitions between bands are smeared by 0.1 eV, and their lifetimes, which would smooth peaks and dips, are left out.", "A reflectance is a flat surface's at normal incidence, and the colour is that of its mirror reflection in daylight. They and ε are means over polarisations. The film is free-standing and has that mean ε, and the sunlight is AM1.5G. The sphere is far smaller than the wavelength, and a value for a range is a mean over photon energy. The dip is the lowest clear local minimum from 390 to 750 nm, and its place is only rough.", "These are the figures of the magnetic order that is given, and can change much with that order. The plasma energy and colour can be far off if the moments are false. Its magnetic order, with its orbitals, has less symmetry than the structure, and so adds to any difference between polarisations. Domains, or warmth, would average that part out.", "The lowest plasmon is taken as the first energy at which ε₁ rises through zero with an ε₂ under 2, or under 5 if that zero is sharp. The strongest peak of energy loss can lie far higher. Over 8 eV ε₁ often grazes zero, so the plasmon can be many eV wide, and another zero could have counted. Its energy hasn't been tested against measurement.", "The remaining notes are on the crystal's structure and ground state.", "r²SCAN can give a metal moments that are too large, or that the real one lacks, and can choose the wrong order."], "caution": "The crystal's structure or ground state is in some doubt; see the notes after the results.", "values": {"unscreened_plasma_energy_of_free_electrons_eV": 3.91, "polarisation_of_plasmon_and_onset": "in the direction in which the crystal conducts best", "lowest_plasmon_eV": 17.98, "interband_onset_eV": null, "reflectance_percent": {"450 nm": 52, "550 nm": 54, "633 nm": 49, "650 nm": 51}, "permittivity_at_633_nm": {"ε1": -0.74, "ε2": 14}, "dip_in_reflectance": {"wavelength_nm": 620, "reflectance_percent": 49}, "interband_ε2": {"0.5 eV": 80, "0.75 eV": 60, "1 eV": 49, "1.25 eV": 29, "1.5 eV": 19, "2 eV": 15, "3 eV": 11, "5 eV": 7.5}, "plasmonic_quality_−ε1/ε2_at_633_nm": 0.05, "colour_CIELAB": {"L*": 78, "a*": -4, "b*": 0, "C*": 4}, "sunlight_absorbed_by_an_opaque_piece_percent": 38, "daylight_through_a_10_nm_film_percent": 26, "width_of_hyperbolic_range_eV": null, "absorption_of_a_small_sphere_in_water_um2_per_um3": {"400 to 700 nm": 19, "700 to 1350 nm": 5.5}, "mean_interband_ε2_from_800_to_2500_nm": 45}, "structure": {"cell": {"a": 6.242}, "sites": [["Ni", "4a", 0, 0, 0], ["Pd", "4c", 0.25, 0.25, 0.25], ["Pt", "4d", 0.75, 0.75, 0.75], ["In", "4b", 0.5, 0.5, 0.5]], "relaxed_in": "r²SCAN", "starting_structure": "a calculated one from the Alexandria database"}, "ground_state": {"method": "r²SCAN", "program": "dft", "energy_above_hull_meV_per_atom": 108, "magnetic_order": "antiferromagnetic"}, "notes_on_the_results": {"notes": ["The free electrons' plasma energy is 3.91 eV (4.6 at 55° from a, 3.5 at 37° from a and 3.5 at 38° from c). The plasmon is given for light polarised in the direction in which the crystal conducts best. That polarisation's ε₁ first rises through zero at 4.20 eV, but with an ε₂ of 5.6 that is too damped to count as a plasmon. The lowest zero that is sharp, or has little loss, is the plasmon at 17.98 eV.", "Up to 8 eV, the mean ε₂ of the transitions between bands has local peaks of 18 at 2.2 eV and 7.5 at 4.9 eV. For light polarised in the direction in which the crystal conducts best, the ε₂ of the transitions between bands is already over 1 at 0.3 eV, the lowest energy that is looked at, so no onset is given. A clear window, in which it stays under 1 just above the plasmon, is looked for only where the plasmon lies under 5 eV.", "Between 0.5 and 5 eV, a small sphere of it in water absorbs with its most prominent peak at 4.05 eV, where its cross-section for each volume is 60 μm² per μm³ and ε is −0.84 + 6.0i. The sphere's plasmon needs ε₁ near −3.5 and a small ε₂.", "From 5.06 eV to 5.59 eV, ε₁ is negative for one polarisation and positive for another, and that is the widest of several such stretches. But to count as hyperbolic it has to be larger in size than ε₂ in both, and no such range is 0.05 eV wide. Within that stretch it comes nearest at 5.43 eV, where ε is −0.29 + 5.9i at 35° from a and 0.27 + 5.9i at 55° from b.", "The order of its spins splits polarisations that the structure makes alike, so its contrast between polarisations and any hyperbolic range may owe something to that order, and aren't given as values.", "The remaining notes are on the crystal's structure and ground state.", "In its magnetic order, a distortion shifts atoms by up to 0.01 Å, which is averaged out in the structure that is given."]}, "run_times": {"this_property": ["r²SCAN single point with independent-particle optics (8 atoms, 1,728 k-points, 137 bands, k·p interpolation between the k-points, spin-polarised): 1.7 min on 16 vCPUs (AMD EPYC)."]}}